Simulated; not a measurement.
{"material": "amorphous Ge₂₄As₅S₃₅.₅Te₃₅.₅", "family": "chalcogenide glasses", "design": {"Ge": 24, "As": 5, "Sb": 0, "Si": 0, "Ga": 0, "chalcogens": {"Te": 50, "S": 50}}, "nominal_atomic_percent": {"Ge": 24, "As": 5, "S": 35.5, "Te": 35.5}, "method": "A learned potential (a NEP fitted to r²SCAN-D3) cooled 16 melts of about 400 atoms from 1400 K at 0.5 K/ps in LAMMPS. The melts were cooled under 0.1 GPa, which was then released. The densities and neighbours are the potential's, at 300 K, over the 16 that stayed amorphous. The mean coordination counts an atom's neighbours, which lie within 1.18 times the sum of the covalent radii. The neighbours are counted in the same way. The rest are means over small cells, which the potential quenched faster. r²SCAN-D3 in the DFT code relaxed the atoms without spin, in a cell whose volume the potential had set, and HSE06 was run on the result. A gap lies between a cell's highest filled and lowest empty levels at Γ. The gap without tail states leaves about four orbitals per hundred atoms out of each band. The formation energy is from the elements' crystals, with no correction. The quench is many orders of magnitude faster than any real melt's, and the glass has no hydrogen or pores, so a deposited film may be denser or lighter. This composition may crystallise or unmix when it is really melted. In tests r²SCAN-D3 lowered the potential's resting cells by 20 to 75 meV/atom, so the potential's structures are approximate.", "check_against_measurements": {"summary": "This method's density was compared with 44 bulk chalcogenide glasses. It was 5% low on average and 12% low at worst, and a change between any two was off by 4.4% (root mean square). Between like glasses of one series it did no better than keeping the volume of an atom constant. The error follows the composition, for a reason that is unchecked. Ge–As–Se glasses with at most 25% Ge and at least 60% Se were 6 to 10% too light and GeS₂ 12%, while selenides with 33 to 40% Ge were within 2%, glasses with Ga within about 3%, and tellurides 0 to 5% too light. The number density is the same quantity over the known mean mass, so it has the same errors. No deposited film was compared, and nor was any gap, formation energy or coordination number.", "properties": {"density": {"bar": "met", "least_change_taken_as_resolved": "13%"}, "number density": {"bar": "met", "least_change_taken_as_resolved": "13%"}}}, "density_g_per_cm3": {"mean": 4.069, "standard_error": 0.009}, "atoms_per_nm3": {"mean": 31.474, "standard_error": 0.068}, "mean_coordination": {"mean": 2.594, "standard_error": 0.004}, "formation_energy_ev_per_atom": {"mean": -0.108, "standard_error": 0.004}, "r2scan_gap_ev": {"mean": 0.787, "standard_error": 0.084}, "r2scan_gap_without_tail_states_ev": {"mean": 1.385, "standard_error": 0.043}, "hse06_gap_ev": {"mean": 1.161, "standard_error": 0.101}, "hse06_gap_without_tail_states_ev": {"mean": 1.84, "standard_error": 0.05}, "each_glass_density_g_per_cm3": [4.061, 4.059, 4.089, 4.049, 4.048, 4.048, 4.068, 4.139, 4.124, 4.063, 4.025, 4.061, 3.996, 4.096, 4.096, 4.083], "neighbours": {"As": {"As": {"number": 0.169, "distance_angstrom": 2.53}, "Ge": {"number": 0.297, "distance_angstrom": 2.5}, "S": {"number": 0.769, "distance_angstrom": 2.278}, "Te": {"number": 1.766, "distance_angstrom": 2.675}}, "Ge": {"As": {"number": 0.062, "distance_angstrom": 2.5}, "Ge": {"number": 0.102, "distance_angstrom": 2.589}, "S": {"number": 2.767, "distance_angstrom": 2.251}, "Te": {"number": 1.054, "distance_angstrom": 2.64}}, "S": {"As": {"number": 0.108, "distance_angstrom": 2.278}, "Ge": {"number": 1.871, "distance_angstrom": 2.251}, "S": {"number": 0.001, "distance_angstrom": 1.988}, "Te": {"number": 0.027, "distance_angstrom": 2.473}}, "Te": {"As": {"number": 0.249, "distance_angstrom": 2.675}, "Ge": {"number": 0.713, "distance_angstrom": 2.64}, "S": {"number": 0.027, "distance_angstrom": 2.473}, "Te": {"number": 1.195, "distance_angstrom": 2.845}}}, "small_cells": {"asked": 6, "relaxed": 6, "with_hse06": 6, "whose_relaxation_ended_early": 0, "with_crystalline_order": 0}, "run_times": ["a learned potential's quench at 0.5 K/ps in LAMMPS, 4 melts to a run, 4 runs (400 atoms): 5,001 to 7,252 s each on 4 vCPUs (AMD EPYC, Intel Xeon).", "a learned potential's quench of 6 small cells in LAMMPS (79 atoms): 186 s on 4 vCPUs (Intel Xeon).", "r²SCAN-D3 relaxation, 6 runs (79 atoms): 126 to 918 s each on 16 vCPUs (AMD EPYC, Intel Xeon).", "r²SCAN-D3 single point, 6 runs (79 atoms): 11 to 25 s each on 16 vCPUs (AMD EPYC, Intel Xeon).", "HSE06 single point, 6 runs (79 atoms): 24 to 86 s each on 16 vCPUs (AMD EPYC, Intel Xeon)."]}